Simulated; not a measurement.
{"formula": "Ba6IrO2", "space_group": "C2/c", "property": "orbital make-up of the electronic states", "method": {"name": "r²SCAN+rVV10, with Löwdin's projections of the states", "program": "our DFT code", "known_error": "In our tests on 61 crystals, our DFT code and VASP agreed within 0.05 eV on a centre and 1 point on a share nine times in ten, but another choice of orbitals often changes a share by 10 to 60% of itself, and typically moves a centre by 0.1 eV, or by 0.3 for an early metal's d and 0.7 for a metal's p."}, "notes": ["Our DFT code projects the states on free atoms' orbitals, made orthogonal by Löwdin's method, and our own script averages over energy, so counts and shares are approximate.", "A shell's centre is the mean energy of the middle 80% of its filled states, over all its element's atoms, and its marks are the means around their 10% and 90% points. Its count includes its share of the bonds, so a formally empty shell has one too.", "What a shell has below the lowest energy that is counted, as in the 2s bands of N, O and F, is left out, so its count can be short.", "Energies are from the Fermi level, and states are counted down to −12 eV, or −17 for Ba 5p. A shell may have gaps between its marks, so its centre is a mean and needn't be a level. Weight in a distant band can pull a mark far out, and the centre too.", "Densities of states are of both spins, and are converged to about 5%, except beside narrow peaks and in dips. Those at the Fermi level are averaged over about 0.1 eV, so beside a steep edge they take in its tail.", "The rest of the states lies in shells that aren't named, such as most elements' outer s, or in no orbital, as between the atoms. Most metals' empty p shells aren't projected on, so their neighbours' counts and shares take in part of that weight.", "The empty d shell of Ba is projected on for the shares, and not for the counts.", "The d shell of Ba is wide enough to take in part of the neighbours' states, so its weight at the Fermi level can be too high.", "These states are calculated without spin–orbit coupling, which would split Ba 5p and Ir 5d.", "The remaining notes are on the crystal's structure and ground state.", "r²SCAN+rVV10 can give a metal moments that are too large, or that the real one lacks, and can choose the wrong order."], "caution": "The crystal's structure or ground state is in some doubt; see the notes after the results.", "values": {"filled_shells": {"Ba 5p": {"electrons_per_atom": 5.9, "centre_eV": -13.89, "lower_mark_eV": -14.3, "upper_mark_eV": -13.2}, "Ir 5d": {"electrons_per_atom": 8.9, "centre_eV": -1.77, "lower_mark_eV": -2.1, "upper_mark_eV": -1.5}, "O 2p": {"electrons_per_atom": 5.2, "centre_eV": -3.51, "lower_mark_eV": -3.8, "upper_mark_eV": -3.2}}, "states_at_the_fermi_level_per_eV_per_atom": 0.46, "mean_states_per_eV_per_atom_in_ranges_from_the_fermi_level": {"−1.5 to 0 eV": 0.41, "−0.3 to 0 eV": 0.51, "0 to 0.3 eV": 0.57, "0 to 1.5 eV": 0.81}, "shares_at_the_fermi_level_percent": {"Ba 5d": 66, "Ir 5d": 2, "O 2p": 2, "the rest": 31}, "states_at_the_fermi_level_per_eV_per_atom_of_its_element": {"Ba 5d": 0.45, "Ir 5d": 0.073, "O 2p": 0.031}}, "structure": {"cell": {"a": 15.711, "b": 13.194, "c": 7.849, "beta": 109.53}, "sites": [["Ba", "8f", 0.1023, 0.0672, 0.4811], ["Ba", "8f", 0.1162, 0.4321, 0.6346], ["Ba", "8f", 0.1175, 0.2553, 0.1134], ["Ir", "4e", 0, 0.4122, 0.25], ["O", "8f", 0.0686, 0.0844, 0.1366]], "relaxed_in": "r²SCAN+rVV10", "starting_structure": "a calculated one from the Alexandria database"}, "ground_state": {"method": "r²SCAN+rVV10", "program": "our DFT code", "energy_above_hull_meV_per_atom": 82, "magnetic_order": "ferromagnetic", "kind_of_order_is_decided_in_this_method": false}, "notes_on_the_results": {"notes": ["Within 1.5 eV of the Fermi level the density of states, per eV and atom and averaged over about 0.1 eV, is highest (1.31) at the lower end of that range. Within 1.5 eV of the Fermi level it is lowest (0.13) at −1.30 eV.", "The remaining notes are on the crystal's structure and ground state.", "The magnetic order is undecided, since no order with opposed spins was tried."]}, "run_times": {"this_property": ["Our DFT code, r²SCAN+rVV10 single point with density of states, 2 runs (18 atoms, 80 k-points, 441-point k-mesh for the density of states, spin-polarised): 16 to 17 min each on 16 vCPUs (AMD EPYC).", "Of these, the runs added for the analysis of the shells (methods run: r²SCAN+rVV10) used 4.4 vCPU-hours.", "Of these, the runs added for the analysis of the Fermi level (methods run: r²SCAN+rVV10) used 4.4 vCPU-hours.", "A calculation may also rest on runs that weren't added for it."]}}